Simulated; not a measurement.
{"formula": "Al2SbAs", "space_group": "P-4m2", "property": "core-level binding energy in X-ray photoemission", "of": {"line": "As 3d5/2"}, "method": {"name": "HSE06 without the valence electrons' spin–orbit coupling, with a core electron taken out of one atom in a supercell of 32 atoms, and the valence electrons relaxed (ΔSCF)", "program": "dft", "known_error": "In our tests without moments, this calculation in HSE06 put 15 measured lines of elements past Ti too low by 0.4 to 2.8 eV, so only differences between one element's crystals should be set against measurements."}, "notes": ["The hole leaves the supercell charged. The DFT code adds 0.24 eV for its periodic images, with the electrons' permittivity of 9.3 to 9.5 that it gives in r²SCAN.", "Counted from the valence band's top, an energy tells as much of that top as of the atom's charge, and a spectrum that is counted from the Fermi level would lie higher.", "If the valence band's top is mainly of the p states of Sb, spin–orbit coupling would raise it, and the energy with it, by tenths of an eV.", "The energies are the calculation's own, with no measured line to set their scale. In the supercell, the DFT code's search for a lower state of the electrons was off. Satellites, vibrations and surfaces are left out.", "The remaining notes are on the crystal's structure and ground state.", "Without spin–orbit coupling, a narrow gap in r²SCAN+rVV10 of a compound of Sb, Te, Hg or Tl can be too wide as well as too narrow.", "With spin–orbit coupling a gap in r²SCAN+rVV10 is usually too narrow, so it needn't be nearer the real one than the gap without."], "structure": {"cell": {"a": 4.177, "c": 5.92}, "sites": [["Al", "2g", 0, 0.5, 0.2692], ["Sb", "1a", 0, 0, 0], ["As", "1c", 0.5, 0.5, 0.5]], "relaxed_in": "r²SCAN+rVV10", "starting_structure": "an ordered model of a disordered alloy, made by putting other elements into a structure from the Materials Project or the Crystallography Open Database and relaxing it with the learned potential PET-OMat"}, "values": {"binding_energy_from_the_valence_band_top_eV": 39.98, "counted_from": "the valence band's top"}, "ground_state": {"method": "r²SCAN+rVV10", "program": "dft", "energy_above_hull_meV_per_atom": 37, "magnetic_order": "none"}, "notes_on_the_results": {"notes": ["The same calculation in plain r²SCAN gives 41.07 eV. Part of that difference is the core's own, and alike in all of the element's crystals."]}, "run_times": {"this_property": ["HSE06 single point (4 atoms, 64 k-points): 8 s on 16 vCPUs (AMD EPYC).", "r²SCAN DFPT permittivity and Born charges with their ground state (4 atoms, 294 k-points, 2,025-point k-mesh for the density and further k-points of its own for the field's response): 77 s on 4 vCPUs (AMD EPYC).", "pydefect, image-charge correction: 3 s on 4 vCPUs (AMD EPYC).", "HSE06 ΔSCF core-level binding energy from a ground state and a spin-polarised core-hole run (32 atoms, 2×2×2 k-mesh): 11 min on 16 vCPUs (AMD EPYC).", "r²SCAN+rVV10 single point (4 atoms, 64 k-points): 5 s on 4 vCPUs (AMD EPYC).", "r²SCAN single point (4 atoms, 64 k-points): 5 s on 4 vCPUs (AMD EPYC).", "r²SCAN ΔSCF core-level binding energy from a ground state and a spin-polarised core-hole run (32 atoms, 2×2×2 k-mesh): 25 s on 16 vCPUs (AMD EPYC).", "Together these used 3.1 vCPU-hours."]}}